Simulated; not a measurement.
{"series": "Wet etching by water, with 3 further water molecules: B–NHB(NH₂)₂, with NH₂ or OH on the centre", "what_changes": "the number of OH groups on the centre", "about": "These values are gathered from the members' own records, and the series may have further members that aren't given here. A pair of members is compared in the methods that have both. The methods disagree on it if two put it in opposite orders, each by more than any stated margin, and it's otherwise too close to tell if one is within that margin. Signs are counted likewise. A percentage is null where the mean size is within the margin. Agreement between methods doesn't show that they're right.", "quantities": [{"quantity": "the free-energy barrier at 25 °C, in kJ/mol, as the largest rise from the separate reactants, their complex or an intermediate", "methods_and_checks": ["Each cluster is a free molecule, whose name gives the bond that breaks after a dash, or as atoms 1 and 2 of its SMILES, and one step's rate isn't a film's etch rate. The functionals' values are def2-TZVPD single points by PySCF 2.15.1, in SMD water unless another continuum is named, on B3LYP-D4's structures, which a learned potential proposed, and with B3LYP-D4's vibrations. Any CCSD(T) is Psi4 1.11's DLPNO, with MP2's correction to the basis limit and ωB97M-V's solvation. The separate reactants are the cluster alone, and the etchant with its waters, each at 1 mol/L but for water, which is pure. Every method's barrier is along the path whose top is the lowest found by ωB97M-V, though it may start from a minimum beside that path, and every method's highest free energy is on that same path, which needn't be the lowest by the other methods. These calculations missed their check against measurements. ωB97M-V's barriers are 13 kJ/mol (17%) off on average for molecules in water, and order 49 of 53 clearly different pairs rightly, but its differences are about as far off as the measured ones are large. Against films' etch rates it's 27 kJ/mol (30%) off for Si, Ge and their compounds, and 44 (54%) too low for metals' oxides. It orders only 24 of 35 clear pairs of films rightly, and wrongly makes nitride faster than silica in dilute HF, and Ge slower than Si in H₂O₂."], "members": [{"member": "B(NH₂)₂–NHB(NH₂)₂", "note": "Associative.", "ωB97M-V": 96.9, "PBE0-D3(BJ)": 90.4, "r²SCAN-D4": 82.5, "LC-ωPBE-D3(BJ)": 95.9, "ωB97M-V in C-PCM": 107.8}, {"member": "B(NH₂)(OH)–NHB(NH₂)₂", "note": "Associative.", "ωB97M-V": 85.9, "PBE0-D3(BJ)": 73.4, "r²SCAN-D4": 69.2, "LC-ωPBE-D3(BJ)": 78.3, "CCSD(T)": 94.1, "ωB97M-V in C-PCM": 90.5}, {"member": "B(OH)₂–NHB(NH₂)₂", "note": "Associative.", "ωB97M-V": 90.8, "PBE0-D3(BJ)": 77.6, "r²SCAN-D4": 69.0, "LC-ωPBE-D3(BJ)": 81.9, "CCSD(T)": 101.3, "ωB97M-V in C-PCM": 96.0}], "agreement": {"margin": 4.0, "all methods": {"on_each_member's_sign": {"agree": 3, "disagree": 0}, "on_each_pair's_order": {"agree": 2, "disagree": 0, "too_close_to_tell": 1}}, "PBE0-D3(BJ) against ωB97M-V": {"on_each_member's_sign": {"agree": 3, "disagree": 0}, "on_each_pair's_order": {"agree": 3, "disagree": 0}, "mean_difference": -10.7, "mean_absolute_difference_as_percent_of_the_mean_size": 11.8, "mean_absolute_difference_in_changes_between_members_as_percent_of_their_mean_size": 60.9}, "r²SCAN-D4 against ωB97M-V": {"on_each_member's_sign": {"agree": 3, "disagree": 0}, "on_each_pair's_order": {"agree": 2, "disagree": 0, "too_close_to_tell": 1}, "mean_difference": -17.6, "mean_absolute_difference_as_percent_of_the_mean_size": 19.3, "mean_absolute_difference_in_changes_between_members_as_percent_of_their_mean_size": 67.3}, "LC-ωPBE-D3(BJ) against ωB97M-V": {"on_each_member's_sign": {"agree": 3, "disagree": 0}, "on_each_pair's_order": {"agree": 2, "disagree": 0, "too_close_to_tell": 1}, "mean_difference": -5.83, "mean_absolute_difference_as_percent_of_the_mean_size": 6.4, "mean_absolute_difference_in_changes_between_members_as_percent_of_their_mean_size": 71.8}, "ωB97M-V in C-PCM against ωB97M-V": {"on_each_member's_sign": {"agree": 3, "disagree": 0}, "on_each_pair's_order": {"agree": 3, "disagree": 0}, "mean_difference": 6.9, "mean_absolute_difference_as_percent_of_the_mean_size": 7.6, "mean_absolute_difference_in_changes_between_members_as_percent_of_their_mean_size": 57.3}, "CCSD(T) against ωB97M-V": {"on_each_member's_sign": {"agree": 2, "disagree": 0}, "on_each_pair's_order": {"agree": 1, "disagree": 0}, "mean_difference": 9.35, "mean_absolute_difference_as_percent_of_the_mean_size": 10.6, "mean_absolute_difference_in_changes_between_members_as_percent_of_their_mean_size": 46.9}}}, {"quantity": "the path's highest free energy above the separate reactants at 25 °C, in kJ/mol", "methods_and_checks": ["Each cluster is a free molecule, whose name gives the bond that breaks after a dash, or as atoms 1 and 2 of its SMILES, and one step's rate isn't a film's etch rate. The functionals' values are def2-TZVPD single points by PySCF 2.15.1, in SMD water unless another continuum is named, on B3LYP-D4's structures, which a learned potential proposed, and with B3LYP-D4's vibrations. Any CCSD(T) is Psi4 1.11's DLPNO, with MP2's correction to the basis limit and ωB97M-V's solvation. The separate reactants are the cluster alone, and the etchant with its waters, each at 1 mol/L but for water, which is pure. Every method's barrier is along the path whose top is the lowest found by ωB97M-V, though it may start from a minimum beside that path, and every method's highest free energy is on that same path, which needn't be the lowest by the other methods. These calculations missed their check against measurements. ωB97M-V's barriers are 13 kJ/mol (17%) off on average for molecules in water, and order 49 of 53 clearly different pairs rightly, but its differences are about as far off as the measured ones are large. Against films' etch rates it's 27 kJ/mol (30%) off for Si, Ge and their compounds, and 44 (54%) too low for metals' oxides. It orders only 24 of 35 clear pairs of films rightly, and wrongly makes nitride faster than silica in dilute HF, and Ge slower than Si in H₂O₂."], "members": [{"member": "B(NH₂)₂–NHB(NH₂)₂", "ωB97M-V": 96.9, "PBE0-D3(BJ)": 90.4, "r²SCAN-D4": 82.5, "LC-ωPBE-D3(BJ)": 95.9, "ωB97M-V in C-PCM": 107.8}, {"member": "B(NH₂)(OH)–NHB(NH₂)₂", "ωB97M-V": 85.9, "PBE0-D3(BJ)": 73.4, "r²SCAN-D4": 69.2, "LC-ωPBE-D3(BJ)": 78.3, "CCSD(T)": 94.1, "ωB97M-V in C-PCM": 90.5}, {"member": "B(OH)₂–NHB(NH₂)₂", "ωB97M-V": 90.8, "PBE0-D3(BJ)": 77.6, "r²SCAN-D4": 69.0, "LC-ωPBE-D3(BJ)": 81.9, "CCSD(T)": 101.3, "ωB97M-V in C-PCM": 96.0}], "agreement": {"margin": 4.0, "all methods": {"on_each_member's_sign": {"agree": 3, "disagree": 0}, "on_each_pair's_order": {"agree": 2, "disagree": 0, "too_close_to_tell": 1}}, "PBE0-D3(BJ) against ωB97M-V": {"on_each_member's_sign": {"agree": 3, "disagree": 0}, "on_each_pair's_order": {"agree": 3, "disagree": 0}, "mean_difference": -10.7, "mean_absolute_difference_as_percent_of_the_mean_size": 11.8, "mean_absolute_difference_in_changes_between_members_as_percent_of_their_mean_size": 60.9}, "r²SCAN-D4 against ωB97M-V": {"on_each_member's_sign": {"agree": 3, "disagree": 0}, "on_each_pair's_order": {"agree": 2, "disagree": 0, "too_close_to_tell": 1}, "mean_difference": -17.6, "mean_absolute_difference_as_percent_of_the_mean_size": 19.3, "mean_absolute_difference_in_changes_between_members_as_percent_of_their_mean_size": 67.3}, "LC-ωPBE-D3(BJ) against ωB97M-V": {"on_each_member's_sign": {"agree": 3, "disagree": 0}, "on_each_pair's_order": {"agree": 2, "disagree": 0, "too_close_to_tell": 1}, "mean_difference": -5.83, "mean_absolute_difference_as_percent_of_the_mean_size": 6.4, "mean_absolute_difference_in_changes_between_members_as_percent_of_their_mean_size": 71.8}, "ωB97M-V in C-PCM against ωB97M-V": {"on_each_member's_sign": {"agree": 3, "disagree": 0}, "on_each_pair's_order": {"agree": 3, "disagree": 0}, "mean_difference": 6.9, "mean_absolute_difference_as_percent_of_the_mean_size": 7.6, "mean_absolute_difference_in_changes_between_members_as_percent_of_their_mean_size": 57.3}, "CCSD(T) against ωB97M-V": {"on_each_member's_sign": {"agree": 2, "disagree": 0}, "on_each_pair's_order": {"agree": 1, "disagree": 0}, "mean_difference": 9.35, "mean_absolute_difference_as_percent_of_the_mean_size": 10.6, "mean_absolute_difference_in_changes_between_members_as_percent_of_their_mean_size": 46.9}}}, {"quantity": "the free energy of the whole reaction with the neutral reagent, between separate molecules with no explicit water at 25 °C, in kJ/mol", "methods_and_checks": ["Each cluster is a free molecule, whose name gives the bond that breaks after a dash, or as atoms 1 and 2 of its SMILES, and one step's rate isn't a film's etch rate. The functionals' values are def2-TZVPD single points by PySCF 2.15.1, in SMD water unless another continuum is named, on B3LYP-D4's structures, which a learned potential proposed, and with B3LYP-D4's vibrations. Any CCSD(T) is Psi4 1.11's DLPNO, with MP2's correction to the basis limit and ωB97M-V's solvation. The separate reactants are the cluster alone, and the etchant with its waters, each at 1 mol/L but for water, which is pure.", "Against eight measured equilibria, ωB97M-V's net reactions are 28 kJ/mol (109%) too favourable for the four in which HF replaces a borate's OH, and 6 (47%) off on average for the rest."], "members": [{"member": "B(NH₂)₂–NHB(NH₂)₂", "ωB97M-V": -46.8, "PBE0-D3(BJ)": -45.0, "r²SCAN-D4": -47.7, "LC-ωPBE-D3(BJ)": -47.4, "CCSD(T)": -43.5, "ωB97M-V in C-PCM": -50.6}, {"member": "B(NH₂)(OH)–NHB(NH₂)₂", "ωB97M-V": -40.1, "PBE0-D3(BJ)": -38.8, "r²SCAN-D4": -41.3, "LC-ωPBE-D3(BJ)": -40.6, "CCSD(T)": -36.8, "ωB97M-V in C-PCM": -43.1}, {"member": "B(OH)₂–NHB(NH₂)₂", "ωB97M-V": -36.5, "PBE0-D3(BJ)": -35.4, "r²SCAN-D4": -37.8, "LC-ωPBE-D3(BJ)": -36.9, "CCSD(T)": -33.6, "ωB97M-V in C-PCM": -40.1}], "agreement": {"margin": 4.0, "all methods": {"on_each_member's_sign": {"agree": 3, "disagree": 0}, "on_each_pair's_order": {"agree": 2, "disagree": 0, "too_close_to_tell": 1}}, "PBE0-D3(BJ) against ωB97M-V": {"on_each_member's_sign": {"agree": 3, "disagree": 0}, "on_each_pair's_order": {"agree": 2, "disagree": 0, "too_close_to_tell": 1}, "mean_difference": 1.4, "mean_absolute_difference_as_percent_of_the_mean_size": 3.4, "mean_absolute_difference_in_changes_between_members_as_percent_of_their_mean_size": 6.8}, "r²SCAN-D4 against ωB97M-V": {"on_each_member's_sign": {"agree": 3, "disagree": 0}, "on_each_pair's_order": {"agree": 2, "disagree": 0, "too_close_to_tell": 1}, "mean_difference": -1.13, "mean_absolute_difference_as_percent_of_the_mean_size": 2.8, "mean_absolute_difference_in_changes_between_members_as_percent_of_their_mean_size": 3.9}, "LC-ωPBE-D3(BJ) against ωB97M-V": {"on_each_member's_sign": {"agree": 3, "disagree": 0}, "on_each_pair's_order": {"agree": 2, "disagree": 0, "too_close_to_tell": 1}, "mean_difference": -0.5, "mean_absolute_difference_as_percent_of_the_mean_size": 1.2, "mean_absolute_difference_in_changes_between_members_as_percent_of_their_mean_size": 1.9}, "CCSD(T) against ωB97M-V": {"on_each_member's_sign": {"agree": 3, "disagree": 0}, "on_each_pair's_order": {"agree": 2, "disagree": 0, "too_close_to_tell": 1}, "mean_difference": 3.17, "mean_absolute_difference_as_percent_of_the_mean_size": 7.7, "mean_absolute_difference_in_changes_between_members_as_percent_of_their_mean_size": 3.9}, "ωB97M-V in C-PCM against ωB97M-V": {"on_each_member's_sign": {"agree": 3, "disagree": 0}, "on_each_pair's_order": {"agree": 2, "disagree": 0, "too_close_to_tell": 1}, "mean_difference": -3.47, "mean_absolute_difference_as_percent_of_the_mean_size": 8.4, "mean_absolute_difference_in_changes_between_members_as_percent_of_their_mean_size": 7.8}}}]}